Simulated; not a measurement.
{"formula": "C6H10S", "space_group": "C2/c", "property": "phonon spectrum", "method": {"name": "harmonic phonons by finite displacements in r²SCAN+rVV10", "program": "The DFT code for the forces and phonopy 4.13 for the interpolation, with our own scripts for the force constants and sums", "known_error": "In our tests of r²SCAN on insulators without moments, the highest optical frequency at Γ, without any longitudinal shift, was typically 1.3% from the measured one (91 crystals) and the entropy at 298 K 1.2% (62), with nine in ten within about 6 and 4%, but one soft polar mode was 30% too low."}, "notes": ["The force constants are from frozen waves at 6 distinct wavevectors, on a superlattice that is at least 11 Å across.", "The LO–TO splitting is from Born charges and ε∞ found by perturbation theory with r²SCAN.", "The sums over the modes are given whether or not the crystal survives to each temperature, and leave out anharmonicity and thermal expansion.", "The low modes, which move whole molecules or free atoms against one another, weren't tested against measurement.", "An instability between the calculated wavevectors could be missed, as could a weak one to a uniform strain.", "The Debye temperature is that of a Debye spectrum with the same mean frequency, and can lie far from the usual one, which rests on the sound waves.", "The dispersion's lines are in the reciprocal axes of the conventional cell, and run from Γ up to the wave that doubles the primitive cell. A point with * is interpolated, which is least sure for the lowest branches, and can make a real mode imaginary. At ζ = 0 the longitudinal modes have their shift for that direction. Only the lowest and the highest modes are listed, and … stands for the rest.", "Wavevectors q are in the reciprocal axes of the conventional cell.", "The remaining notes are on the crystal's structure and ground state.", "In a crystal of molecules, the gap in r²SCAN+rVV10 was typically 35 to 45% narrower than by G₀W₀ in our tests."], "caution": "Some of these results are doubtful; see the notes after them.", "structure": {"cell": {"a": 11.016, "b": 10.119, "c": 5.909, "beta": 102.84}, "sites": [["C", "8f", 0.0639, 0.2184, 0.0701], ["C", "8f", 0.1746, 0.2883, 0.2074], ["C", "8f", 0.1794, 0.4175, 0.2511], ["H", "8f", 0.0094, 0.2872, 0.5115], ["H", "8f", 0.0881, 0.1556, 0.9361], ["H", "8f", 0.1009, 0.4815, 0.1815], ["H", "8f", 0.2541, 0.2261, 0.2808], ["H", "8f", 0.238, 0.037, 0.6438], ["S", "4e", 0, 0.1026, 0.25]], "relaxed_in": "r²SCAN+rVV10", "starting_structure": "a measured one from the Crystallography Open Database"}, "values": {"has_imaginary_modes": null, "highest_frequency_cm-1": 3206, "optical_frequencies_at_gamma_cm-1": [40, 69, 76, 77, 80, 82, 86, 88, 111, 112, 118, 131, 152, 154, 166, 178, 190, 263, 268, 317, 324, 328, 336, 411, 414, 418, 420, 598, 600, 614, 620, 740, 741, 751, 751, 843, 843, 906, 910, 923, 932, 938, 942, 945, 947, 961, 965, 1015, 1025, 1025, 1026, 1085, 1090, 1112, 1113, 1208, 1213, 1226, 1227, 1232, 1237, 1243, 1249, 1309, 1314, 1317, 1319, 1418, 1418, 1426, 1426, 1446, 1448, 1450, 1453, 1673, 1675, 1678, 1680, 3013, 3014, 3018, 3018, 3078, 3078, 3078, 3079, 3107, 3108, 3108, 3109, 3127, 3128, 3129, 3130, 3203, 3204, 3206, 3206], "frequencies_at_zone_boundary_cm-1": {"q = (1/2, 1/2, 0)": [31, 45, 45, 53, 58, 61, 65, 77, 80, 85, 99, 101, 119, 119, 135, 139, 168, 173, 178, 182, 265, 265, 320, 320, 329, 329, 411, 413, 418, 419, 598, 600, 616, 620, 741, 743, 752, 753, 843, 844, 906, 909, 924, 932, 937, 944, 945, 946, 963, 966, 1017, 1020, 1026, 1029, 1086, 1091, 1110, 1111, 1209, 1214, 1228, 1230, 1230, 1238, 1242, 1247, 1313, 1314, 1315, 1318, 1417, 1420, 1425, 1426, 1444, 1448, 1452, 1455, 1675, 1675, 1678, 1679, 3013, 3014, 3018, 3019, 3078, 3078, 3078, 3079, 3107, 3108, 3109, 3110, 3127, 3128, 3130, 3130, 3204, 3204, 3205, 3206], "q = (1, 0, 0)": [34, 36, 45, 56, 58, 67, 68, 82, 88, 88, 99, 100, 108, 127, 135, 143, 163, 170, 179, 189, 259, 271, 316, 319, 322, 332, 411, 413, 417, 419, 598, 601, 616, 619, 741, 748, 753, 753, 843, 847, 904, 909, 924, 932, 936, 944, 945, 946, 963, 969, 1018, 1022, 1022, 1031, 1088, 1091, 1102, 1115, 1211, 1215, 1223, 1232, 1234, 1237, 1241, 1247, 1313, 1314, 1318, 1318, 1417, 1422, 1425, 1426, 1441, 1443, 1454, 1457, 1675, 1677, 1678, 1678, 3014, 3014, 3018, 3019, 3078, 3078, 3078, 3078, 3106, 3108, 3109, 3110, 3127, 3128, 3130, 3130, 3204, 3204, 3205, 3206], "q = (1/2, 1/2, 1/2)": [35, 44, 49, 54, 62, 72, 76, 77, 82, 98, 102, 108, 108, 121, 145, 149, 151, 153, 169, 192, 264, 266, 318, 325, 328, 328, 412, 412, 418, 419, 598, 600, 618, 620, 741, 742, 754, 755, 846, 847, 906, 908, 932, 933, 940, 941, 945, 947, 959, 959, 1021, 1022, 1026, 1028, 1087, 1094, 1108, 1109, 1215, 1217, 1224, 1229, 1230, 1233, 1243, 1247, 1312, 1314, 1316, 1318, 1419, 1419, 1424, 1425, 1444, 1445, 1455, 1456, 1675, 1676, 1676, 1678, 3015, 3015, 3017, 3017, 3078, 3078, 3079, 3079, 3107, 3107, 3109, 3109, 3127, 3128, 3130, 3130, 3204, 3204, 3205, 3206], "q = (0, 0, 1/2)": [46, 46, 53, 53, 58, 58, 73, 73, 91, 91, 96, 96, 117, 117, 148, 148, 153, 153, 180, 180, 266, 266, 323, 323, 330, 330, 412, 412, 418, 418, 598, 598, 619, 619, 739, 739, 753, 753, 846, 846, 908, 908, 935, 935, 939, 939, 946, 946, 957, 957, 1022, 1022, 1027, 1027, 1090, 1090, 1111, 1111, 1215, 1215, 1227, 1227, 1233, 1233, 1245, 1245, 1312, 1312, 1318, 1318, 1420, 1420, 1424, 1424, 1442, 1442, 1457, 1457, 1676, 1676, 1677, 1677, 3015, 3015, 3017, 3017, 3078, 3078, 3079, 3079, 3107, 3107, 3109, 3109, 3128, 3128, 3130, 3130, 3204, 3204, 3206, 3206], "q = (1, 0, 1/2)": [50, 50, 60, 60, 69, 69, 72, 72, 86, 86, 106, 106, 114, 114, 147, 147, 153, 153, 183, 183, 264, 264, 320, 320, 326, 326, 412, 412, 418, 418, 599, 599, 620, 620, 744, 744, 755, 755, 847, 847, 907, 907, 931, 931, 941, 941, 946, 946, 961, 961, 1021, 1021, 1028, 1028, 1091, 1091, 1108, 1108, 1217, 1217, 1225, 1225, 1232, 1232, 1245, 1245, 1314, 1314, 1316, 1316, 1417, 1417, 1425, 1425, 1447, 1447, 1454, 1454, 1675, 1675, 1678, 1678, 3015, 3015, 3017, 3017, 3078, 3078, 3079, 3079, 3107, 3107, 3109, 3109, 3128, 3128, 3130, 3130, 3204, 3204, 3205, 3205]}, "dispersion_cm-1": {"(ζ, 0, 0)": {"ζ = 0": [0, 0, 0, 40, 69, 76, 77, 80, 82, 86, 88, 111, 112, 118, 132, 152, 157, "…", 3129, 3130, 3203, 3204, 3206, 3206], "ζ = 1/2*": [28, 30, 52, 56, 59, 64, 68, 72, 86, 89, 96, 99, 109, 132, 132, 140, "…", 3130, 3204, 3204, 3205, 3206], "ζ = 1": [34, 36, 45, 56, 58, 67, 68, 82, 87, 88, 99, 100, 108, 127, 135, "…", 3130, 3204, 3204, 3205, 3206]}, "(0, ζ, 0)": {"ζ = 0": [0, 0, 0, 40, 69, 76, 77, 80, 82, 86, 88, 111, 112, 118, 131, 152, 154, "…", 3129, 3130, 3203, 3204, 3206, 3206], "ζ = 1/2*": [24, 26, 40, 48, 65, 67, 71, 77, 83, 85, 98, 108, 112, 124, 128, "…", 3130, 3204, 3204, 3205, 3206], "ζ = 1": [34, 36, 45, 56, 58, 67, 68, 82, 87, 88, 99, 100, 108, 127, 135, "…", 3130, 3204, 3204, 3205, 3206]}, "(0, 0, ζ)": {"ζ = 0": [0, 0, 0, 40, 70, 76, 77, 80, 82, 86, 88, 111, 112, 118, 132, 152, 154, "…", 3129, 3130, 3203, 3204, 3206, 3206], "ζ = 1/4*": [26, 30, 45, 47, 64, 66, 74, 77, 82, 90, 95, 101, 116, 119, 137, "…", 3129, 3130, 3204, 3204, 3206, 3206], "ζ = 1/2": [46, 46, 53, 53, 58, 58, 73, 73, 91, 91, 96, 96, 117, 117, 148, 148, 153, 153, 180, 180, 266, 266, 323, 323, 330, 330, 412, 412, 418, 418, "…", 3109, 3109, 3128, 3128, 3130, 3130, 3204, 3204, 3206, 3206]}}, "density_of_states": {"bin_width_cm-1": 200, "percent_of_modes": [20, 6, 6, 6, 12, 8, 12, 8, 4, 0, 0, 0, 0, 0, 0, 16, 4]}, "mean_frequency_cm-1": 1235, "mean_frequency_by_element_cm-1": {"C": 747, "H": 1624, "S": 265}, "debye_temperature_of_the_mean_frequency_K": 2369, "widest_gap_cm-1": 1333, "branch_groups": [{"branches": 20, "range_cm-1": [0, 193], "kinetic_energy_percent": {"C": 64, "H": 19, "S": 17}}, {"branches": 2, "range_cm-1": [259, 271], "kinetic_energy_percent": {"C": 61, "H": 32}}, {"branches": 4, "range_cm-1": [316, 338], "kinetic_energy_percent": {"H": 39, "C": 34, "S": 27}}, {"branches": 4, "range_cm-1": [410, 420], "kinetic_energy_percent": {"C": 48, "H": 45}}, {"branches": 2, "range_cm-1": [597, 601], "kinetic_energy_percent": {"H": 46, "C": 38, "S": 16}}, {"branches": 2, "range_cm-1": [614, 620], "kinetic_energy_percent": {"H": 48, "C": 33, "S": 19}}, {"branches": 4, "range_cm-1": [739, 756], "kinetic_energy_percent": {"C": 56, "H": 34}}, {"branches": 2, "range_cm-1": [843, 848], "kinetic_energy_percent": {"H": 68, "C": 31}}, {"branches": 2, "range_cm-1": [904, 911], "kinetic_energy_percent": {"H": 69, "C": 29}}, {"branches": 6, "range_cm-1": [923, 947], "kinetic_energy_percent": {"H": 64, "C": 36}}, {"branches": 2, "range_cm-1": [957, 969], "kinetic_energy_percent": {"C": 62, "H": 37}}, {"branches": 4, "range_cm-1": [1015, 1031], "kinetic_energy_percent": {"H": 90}}, {"branches": 2, "range_cm-1": [1085, 1095], "kinetic_energy_percent": {"H": 71, "C": 29}}, {"branches": 2, "range_cm-1": [1102, 1115], "kinetic_energy_percent": {"H": 66, "C": 33}}, {"branches": 8, "range_cm-1": [1208, 1249], "kinetic_energy_percent": {"H": 75, "C": 24}}, {"branches": 4, "range_cm-1": [1309, 1319], "kinetic_energy_percent": {"H": 80, "C": 20}}, {"branches": 4, "range_cm-1": [1417, 1427], "kinetic_energy_percent": {"H": 89, "C": 11}}, {"branches": 4, "range_cm-1": [1441, 1458], "kinetic_energy_percent": {"H": 86, "C": 14}}, {"branches": 4, "range_cm-1": [1673, 1680], "kinetic_energy_percent": {"C": 86, "H": 14}}, {"branches": 4, "range_cm-1": [3013, 3019], "kinetic_energy_percent": {"H": 95}}, {"branches": 4, "range_cm-1": [3077, 3079], "kinetic_energy_percent": {"H": 91}}, {"branches": 4, "range_cm-1": [3106, 3110], "kinetic_energy_percent": {"H": 95}}, {"branches": 4, "range_cm-1": [3127, 3130], "kinetic_energy_percent": {"H": 92}}, {"branches": 4, "range_cm-1": [3203, 3206], "kinetic_energy_percent": {"H": 90, "C": 10}}], "zero_point_energy_meV_per_atom": 229.6, "vibrational_free_energy_meV_per_atom": {"50 K": 229, "100 K": 228, "200 K": 221, "298 K": 211, "600 K": 163, "1000 K": 65}, "vibrational_entropy_J_per_K_mol_atoms": {"50 K": 1.7, "100 K": 4.2, "200 K": 8.1, "298 K": 11.2, "600 K": 19.3, "1000 K": 27.8}, "isochoric_heat_capacity_J_per_K_mol_atoms": {"50 K": 2.7, "100 K": 4.5, "200 K": 6.8, "298 K": 8.9, "600 K": 14.6, "1000 K": 18.6}, "isochoric_specific_heat_at_298_K_J_per_g_K": 1.33, "mean_on_site_force_constant_N_per_m": {"C": 774, "H": 222, "S": 258}, "rms_displacement_along_one_axis_at_298_K_Å": null, "rms_displacement_along_one_axis_at_0_K_Å": null, "rms_displacement_by_axis_at_298_K_Å": null}, "ground_state": {"method": "r²SCAN+rVV10", "program": "dft", "energy_above_hull_meV_per_atom": 170, "magnetic_order": "none"}, "notes_on_the_results": {"notes": ["The optical frequencies at Γ are without the shift of the longitudinal modes, which takes none above the highest.", "The zone's boundary is listed only where a wave doubles the cell. The softest mode there has 46% of its kinetic energy on C and 45% on S.", "A mode at Γ or on the zone's boundary is too soft, beside the calculation's noise, to be sure of its frequency or that it's real, so the displacements are unsettled and may be far off, and the sums at 50 to 200 K are less sure than the rest.", "The remaining notes are on the crystal's structure and ground state.", "Its volume ends 7% smaller than in the measured structure from which it began. The calculation leaves out thermal and zero-point expansion."]}, "run_times": {"this_property": ["r²SCAN+rVV10 single point, 233 runs: from 4 s (34 atoms, 32 k-points) to 41 s (68 atoms, 16 k-points) on 16 vCPUs, summing to 47 min.", "r²SCAN DFPT permittivity and Born charges with their ground state (34 atoms, 30 k-points, further k-points of its own for the field's response): 11 s on 16 vCPUs (Intel Xeon).", "phonopy, phonon spectrum and thermal properties from given force constants (34 atoms): 10 s on 4 vCPUs (AMD EPYC).", "phonopy, phonon density of states from given force constants (34 atoms): 4 s on 4 vCPUs (AMD EPYC).", "phonopy, phonon dispersion from given force constants (34 atoms): 2 s on 4 vCPUs (AMD EPYC).", "Together these used 13 vCPU-hours."]}}